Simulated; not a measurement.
{"formula": "Ni2NbSn", "space_group": "Fm-3m", "property": "relaxed structure and ground state", "method": {"name": "B3LYP", "program": "dft", "in_general": "The crystal is relaxed with density functional theory in a plane-wave PAW code, using B3LYP, a hybrid functional that was fitted to molecules, with a fifth of exact exchange, with spin. DFT starts from a learned potential's guess (PET-MAD or PET-OMat) where that lies near the starting structure, and from the starting structure too where the guess goes far. A few collinear magnetic orders are tried wherever a moment survives, and the relaxation keeps the starting symmetry unless such an order lowers it. All this is at 0 K, for perfectly ordered crystals, without zero-point energy, spin–orbit coupling, a Hubbard U or long-range dispersion forces. Here r²SCAN relaxes each crystal first and searches its magnetic orders. B3LYP then relaxes it again on a coarser k-mesh, and its energy is corrected to the usual mesh by the change that r²SCAN shows between the two. In HSE06, where we tested it, that leaves an error of about 2 meV per atom in an insulator, and up to 20 in a metal. Where both functionals give a crystal no moments and a gap of over 0.15 eV, and r²SCAN shows that the coarser mesh displaces its structure, that is corrected in the same way.", "caveats": ["Elemental Ni's magnetic order and energy are in doubt, since its d orbitals have several states. In our tests in HSE06, a ferromagnet of lower symmetry lay 0.05 eV per atom below the cubic one that was compared."]}, "notes": ["B3LYP began from r²SCAN's result, and ran on a coarser k-mesh. Its energy is corrected to the usual mesh by the change that r²SCAN shows between the two, which in a metal leaves it uncertain by 5 to 20 meV per atom.", "Elemental Ni's magnetic order and energy are in doubt, since its d orbitals have several states. In our tests in HSE06, a ferromagnet of lower symmetry lay 0.05 eV per atom below the cubic one that was compared."], "values": {"volume_Å3_per_atom": 15.0, "density_g_per_cm3": 9.1, "formation_energy_eV_per_atom": -0.196, "band_gap_eV": 0.0, "magnetic_order": "none"}, "structure": {"cell": {"a": 6.215}, "sites": [["Ni", "8c", 0.25, 0.25, 0.25], ["Nb", "4a", 0, 0, 0], ["Sn", "4b", 0.5, 0.5, 0.5]], "relaxed_in": "B3LYP", "starting_structure": "a measured one from the Crystallography Open Database", "before_relaxation": {"space_group": "Fm-3m", "cell": {"a": 6.179}, "sites": [["Ni", "8c", 0.25, 0.25, 0.25], ["Nb", "4a", 0, 0, 0], ["Sn", "4b", 0.5, 0.5, 0.5]]}}, "measured": ["Measured at an unlisted temperature: a = 6.179 Å (Wernick et al., Materials Letters 2, 90, 1983; COD 1539316). The relaxed volume is 1.8% larger."], "notes_on_the_results": {"notes": ["Relaxed Ni₂NbSn: space group Fm-3m, 4 atoms in the primitive cell, 15.00 Å³ per atom, 9.10 g/cm³", "Neighbours: Ni has 4 Sn at 2.69 Å, 4 Nb at 2.69 Å and 6 Ni at 3.11 Å. Nb has 8 Ni at 2.69 Å and 6 Sn at 3.11 Å. Sn has 8 Ni at 2.69 Å and 6 Nb at 3.11 Å.", "Formation energy: −0.196 eV per atom, from ferromagnetic fcc Ni (space group Fm-3m), bcc Nb (space group Im-3m) and grey Sn (space group Fd-3m).", "Magnetism: no moments. No lower state with moments came from a search in r²SCAN, or from a start with high spins in B3LYP.", "r²SCAN had relaxed the crystal to 14.53 Å³ per atom.", "Band gap (B3LYP): none, so it is a metal."]}, "run_times": {"this_calculation": ["r²SCAN single point, 9 runs: from 4 s (4 atoms, 8×8×8 k-mesh, spin-polarised, light settings) to 11 s (8 atoms, 256 k-points, spin-polarised, light settings) on 4 vCPUs (Intel Xeon), summing to 64 s.", "r²SCAN relaxation, 2 runs (4 atoms): 8 s (9×9×9 k-mesh, 5 steps) and 17 s (15×15×15 k-mesh, 4 steps) on 4 vCPUs (Intel Xeon).", "B3LYP single point, 3 runs (4 atoms, 7×7×7 k-mesh): from 30 s to 57 s (spin-polarised) on 16 vCPUs, summing to 2.2 min.", "B3LYP relaxation (4 atoms, 7×7×7 k-mesh, 5 steps): 79 s on 16 vCPUs (AMD EPYC).", "Together these used 62 vCPU-minutes."]}}